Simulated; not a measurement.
{"formula": "CaZnHf2N4", "space_group": "Cmcm", "property": "relaxed structure and formation energy", "method": {"name": "r²SCAN", "program": "dft", "known_error": "On compounds other than oxides and halides in our tests, it missed measured formation enthalpies by 0.06 eV per atom and volumes by 1.6% on average. Its competing phases and elements may have used any of our builds. Put on one zero, their energies agreed within 0.13 meV per atom in nine of ten, but about one magnetic run in fifty ended in another state."}, "notes": ["A learned potential took the relaxation's first steps, and DFT finished it. No distortion of lower symmetry was looked for, except any that an order of spins or orbitals brings, so the crystal may be unstable against one.", "The values with spin–orbit coupling rest on a further run, with no atom moved. All the others leave it out.", "The hull is built from a list of measured and predicted phases of these elements, in the same method. Most of those were relaxed by a learned potential and then loosely by DFT, which in a few left the potential's cell as it was.", "In our tests the cohesive energies of 22 transition metals missed by 0.4 eV per atom on average, and a compound carries its elements' errors in proportion.", "A label such as N1 counts that element's sites, in the structure's order.", "The formation energy is relative to fcc Ca, hcp Zn, hcp Hf and N₂ molecules.", "Our list of phases has no other structure of this formula, so none was compared."], "values": {"formation_energy_eV_per_atom": -1.439, "energy_above_hull_meV_per_atom": 57, "cohesive_energy_eV_per_atom": 5.87, "band_gap_eV": 0.99, "gap_is_direct": false, "least_direct_gap_eV": 1.25, "density_g_per_cm3": 8.61, "volume_Å3_per_atom": 12.5, "magnetic_order": "none", "formation_energy_with_spin_orbit_eV_per_atom": -1.436, "band_gap_with_spin_orbit_eV": 0.99, "least_direct_gap_with_spin_orbit_eV": 1.26, "dimensions_of_bonding": 3, "is_polar": false, "nearest_neighbours_Å": {"Zn–N": 1.95, "Hf–N": 2.1, "Ca–N": 2.39}, "neighbours": {"Ca": "8 N (2 at 2.39, 4 at 2.75 and 2 at 3.03 Å, the nearest two 86° apart) and 3 Zn (1 at 2.87 and 2 at 3.04 Å)", "Zn": "4 N (2 at 1.95 and 2 at 1.98 Å) and 4 Hf at 2.80 Å [ZnN₄ tetrahedron]", "Hf": "6 N at 2.10 to 2.39 Å, 2 Zn at 2.80 Å and 5 Hf (1 at 3.11, 2 at 3.23 and 2 at 3.26 Å) [HfN₆ octahedron, uneven bonds, angles 84 to 98°]", "N1": "4 Hf at 2.25 Å and 2 Ca at 3.03 Å", "N2": "2 Zn at 1.98 Å (111° apart), 2 Hf at 2.39 Å and 2 Ca at 2.39 Å", "N3": "1 Zn at 1.95 Å, 3 Hf (1 at 2.10 and 2 at 2.23 Å) and 2 Ca at 2.75 Å"}, "shortest_distances_of_other_pairs_Å": {"Ca–Ca": 3.26, "Zn–Zn": 3.26, "Ca–Hf": 3.66}, "lowest_mixture_of_other_formulas": [{"formula": "CaHfN2", "space_group": "R-3m", "share_of_atoms": 0.5, "formation_energy_eV_per_atom": -1.818, "structure_is_from": "the Materials Project"}, {"formula": "ZnHfN2", "space_group": "P3m1", "share_of_atoms": 0.5, "formation_energy_eV_per_atom": -1.174, "structure_is_from": "the Materials Project"}], "energy_above_that_mixture_meV_per_atom": 57}, "structure": {"cell": {"a": 3.261, "b": 10.864, "c": 11.288}, "sites": [["Ca", "4c", 0, 0.1016, 0.25], ["Zn", "4c", 0, 0.8375, 0.25], ["Hf", "8f", 0, 0.3669, 0.0507], ["N", "4a", 0, 0, 0], ["N", "4c", 0, 0.4402, 0.25], ["N", "8f", 0, 0.2608, 0.6049]], "relaxed_in": "r²SCAN", "before_relaxation": {"source": "a calculated one from the Alexandria database", "space_group": "Cmcm", "cell": {"a": 3.276, "b": 10.923, "c": 11.362}, "sites": [["Ca", "4c", 0, 0.1014, 0.25], ["Zn", "4c", 0, 0.8379, 0.25], ["Hf", "8f", 0, 0.3669, 0.0503], ["N", "4a", 0, 0, 0], ["N", "4c", 0, 0.4418, 0.25], ["N", "8f", 0, 0.2605, 0.6042]]}}, "notes_on_the_results": {"notes": ["Through its 8 N, Ca shares faces with 2 Ca, edges with 3 Zn and 10 Hf, and corners with 2 Ca, 2 Zn and 4 Hf. Through its 4 N, Zn shares edges with 3 Ca and 4 Hf, and corners with 2 Ca, 2 Zn (Zn–N–Zn 111°) and 2 Hf. Through its 6 N, Hf shares edges with 5 Ca, 2 Zn and 5 Hf, and corners with 2 Ca, 1 Zn and 3 Hf (Hf–N–Hf 141 to 180°).", "No moments survive from a start with parallel spins.", "The band gap is indirect, from Γ to the zone-boundary point k = (0, 1, 0). The least direct gap lies at a point near k = (0, 1, 0.17). Here k is in the reciprocal axes of the conventional cell.", "At its size, the gap in r²SCAN is typically 20 to 40% too narrow, by our tests, and can be under half the real one."]}, "run_times": {"relaxation_and_ground_state": ["The learned potential PET-MAD, first guess at the structure, which DFT may not use (16 atoms): 16 s on 4 vCPUs (AMD EPYC).", "r²SCAN single point, 3 runs (16 atoms): from 12 s (80 k-points) to 21 s (192 k-points) on 4 vCPUs (AMD EPYC), summing to 48 s.", "r²SCAN relaxation (16 atoms, 96 k-points, 6 steps): 13 s on 16 vCPUs (AMD EPYC).", "r²SCAN single point with band energies (16 atoms, 180 k-points, bands at 124 k-points): 14 s on 16 vCPUs (AMD EPYC).", "r²SCAN single point with band energies (16 atoms, 180 k-points, bands at 15 k-points): 18 s on 4 vCPUs (AMD EPYC).", "r²SCAN+SOC single point with band energies (16 atoms, 80 k-points, bands at 11 k-points): 20 s on 16 vCPUs (AMD EPYC).", "Together these used 18 vCPU-minutes."]}}